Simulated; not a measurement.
{"formula": "SrZnPF", "space_group": "P4/nmm", "property": "electric field gradients and quadrupole couplings", "method": {"name": "r²SCAN", "program": "dft", "known_error": "In our tests on 74 crystals, 83 quadrupole couplings of various elements lay typically 10% from the measured ones, and within 25% four times in five, though small ones can be far off."}, "notes": ["The gradients are for atoms at rest. Vzz is the tensor's principal value of largest size. A coupling is the size of eQVzz/h, for the isotope's tabulated quadrupole moment Q (Stone, IAEA, INDC(NDS)-0833, 2021).", "The remaining notes are on the crystal's structure and ground state.", "The gap in r²SCAN is typically 20 to 30% too narrow, by our tests."], "structure": {"origin_choice": 2, "cell": {"a": 4.014, "c": 9.014}, "sites": [["Sr", "2c", 0.25, 0.25, 0.3411], ["Zn", "2a", 0.75, 0.25, 0], ["P", "2c", 0.25, 0.25, 0.8394], ["F", "2b", 0.75, 0.25, 0.5]], "relaxed_in": "r²SCAN", "starting_structure": "a measured one from the Crystallography Open Database"}, "values": {"sites": {"Sr": {"Vzz_1e21_V_per_m2": 1.35, "asymmetry": 0.0, "isotope": "87Sr", "quadrupole_coupling_size_MHz": 9.97, "highest_NQR_line_MHz": 1.66}, "Zn": {"Vzz_1e21_V_per_m2": -0.57, "asymmetry": 0.0, "Vzz_axis": "along c", "isotope": "67Zn", "quadrupole_coupling_size_MHz": 1.68, "highest_NQR_line_MHz": 0.505}, "P": {"Vzz_1e21_V_per_m2": -0.87, "asymmetry": 0.0}, "F": {"Vzz_1e21_V_per_m2": 1.07, "asymmetry": 0.0}}}, "ground_state": {"method": "r²SCAN", "program": "dft", "energy_above_hull_meV_per_atom": 0, "magnetic_order": "none"}, "run_times": {"this_property": ["r²SCAN single point with electric field gradients (8 atoms, 256 k-points): 4 s on 4 vCPUs (AMD EPYC)."]}}